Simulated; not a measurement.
{"formula": "BiScO3", "space_group": "R3m", "property": "infrared spectrum", "method": {"name": "r²SCAN, from the harmonic vibrations at Γ and the Born charges", "program": "dft", "known_error": "In our tests of r²SCAN on 200 measured infrared and Raman lines of 41 crystals, half of the frequencies were within 1.6% and nine in ten within 7%, soft ones worst, but no intensity was compared with a measurement."}, "notes": ["By symmetry, the optical modes are 3A1 + 4E, seen in both Raman and infrared spectra; and A2, seen in neither.", "Only a few kinds of bond are examined in naming a mode's motion, so it may also stretch others.", "The lines are at their harmonic, transverse frequencies. Stability away from Γ wasn't calculated. Intensities are areas, averaged over directions and for a mole of the formula as it's written. A relative one has the largest as 100, and is null where symmetry forbids the line. Brackets give the direction of the field that is absorbed. Only the main shares of the kinetic energy are given.", "r²SCAN can greatly overstate the polar distortion of a salt of Pb or Bi, and the frequencies and the static permittivity may then be well off.", "The values leave out spin–orbit coupling.", "The remaining notes are on the crystal's structure and ground state.", "With spin–orbit coupling a gap in r²SCAN is usually too narrow, so it needn't be nearer the real one than the gap without."], "structure": {"cell": {"a": 5.847, "c": 7.436}, "sites": [["Bi", "3a", 0, 0, 0], ["Sc", "3a", 0, 0, 0.4091], ["O", "9b", 0.1545, 0.8455, 0.198]], "relaxed_in": "r²SCAN", "starting_structure": "a calculated one from the Open Quantum Materials Database"}, "values": {"infrared_active_lines": 7, "strongest_line_cm-1": 502, "its_intensity_km_per_mol": 1719, "total_intensity_km_per_mol": 5038, "highest_polar_longitudinal_frequency_cm-1": 671, "lines": [{"frequency_cm-1": 155, "symmetry": "A2", "relative_intensity": null, "raman_active": false, "kinetic_energy": "O 100%"}, {"frequency_cm-1": 156, "symmetry": "E (⊥ c)", "relative_intensity": 18, "raman_active": true, "kinetic_energy": "O 46%, Bi 27%, Sc 27%"}, {"frequency_cm-1": 236, "symmetry": "A1 (∥ c)", "relative_intensity": 0, "raman_active": true, "kinetic_energy": "Sc 64%, Bi 26%"}, {"frequency_cm-1": 284, "symmetry": "E (⊥ c)", "relative_intensity": 72, "raman_active": true, "kinetic_energy": "O 51%, Sc 49%"}, {"frequency_cm-1": 394, "symmetry": "A1 (∥ c)", "relative_intensity": 78, "raman_active": true, "kinetic_energy": "O 76%, Sc 19%", "motion": "stretches Sc–O"}, {"frequency_cm-1": 424, "symmetry": "E (⊥ c)", "relative_intensity": 23, "raman_active": true, "kinetic_energy": "O 97%", "motion": "stretches Bi–O"}, {"frequency_cm-1": 502, "symmetry": "E (⊥ c)", "relative_intensity": 100, "raman_active": true, "kinetic_energy": "O 91%", "motion": "stretches Sc–O"}, {"frequency_cm-1": 617, "symmetry": "A1 (∥ c)", "relative_intensity": 2, "raman_active": true, "kinetic_energy": "O 97%", "motion": "stretches Sc–O"}]}, "ground_state": {"method": "r²SCAN", "program": "dft", "energy_above_hull_meV_per_atom": 47, "magnetic_order": "none"}, "notes_on_the_results": {"notes": ["The Born charges, as means over directions and each element's atoms, are 3.66 for Bi, 3.93 for Sc and −2.53 for O. A line's dipole needn't follow from the mean Born charges, since their principal values run from −3.55 to −1.72 for O.", "The remaining notes are on the crystal's structure and ground state.", "Another structure of this formula, one from the Materials Project in space group C2/c, lies 22 meV per atom below the crystal.", "Without spin–orbit coupling, a wide gap in r²SCAN of an oxide of Bi is typically within about 10% of the measured edge of absorption."]}, "run_times": {"this_property": ["r²SCAN DFPT Γ-point phonons, permittivity and Born charges with their ground state (5 atoms, 128 k-points, further k-points of its own for the field's response): 29 s on 4 vCPUs (Intel Xeon)."]}}